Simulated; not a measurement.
{"formula": "K2Hg3Sn2S8", "space_group": "Aea2", "property": "relaxed structure and ground state", "method": {"name": "optB88-vdW", "program": "VASP 6.6.1", "in_general": "The crystal is relaxed with density functional theory in VASP, a plane-wave PAW code, using optB88-vdW, a nonlocal van der Waals functional, with spin. DFT starts from a learned potential's guess (PET-MAD or PET-OMat) where that lies near the starting structure, and from the starting structure too where the guess goes far. A few collinear magnetic orders are tried wherever a moment survives, and the relaxation keeps the starting symmetry unless such an order lowers it. All this is at 0 K, for perfectly ordered crystals, without zero-point energy, spin–orbit coupling or a Hubbard U. VASP gives the energies, forces and stresses, and our own optimiser moves the atoms and the cell, with the stress corrected for the finite cutoff."}, "structure": {"cell": {"a": 19.744, "b": 10.018, "c": 8.439}, "sites": [["K", "8b", 0.1198, 0.2132, 0], ["Hg", "4a", 0, 0, 0.3474], ["Hg", "8b", 0.2438, 0.4639, 0.1864], ["Sn", "8b", 0.1313, 0.2191, 0.5025], ["S", "8b", 0.0276, 0.2326, 0.3414], ["S", "8b", 0.1222, 0.0164, 0.6626], ["S", "8b", 0.133, 0.4226, 0.6617], ["S", "8b", 0.2316, 0.2151, 0.3461]], "relaxed_in": "optB88-vdW", "starting_structure": "a measured one from the Crystallography Open Database", "before_relaxation": {"space_group": "Aea2", "cell": {"a": 19.563, "b": 9.853, "c": 8.467}, "sites": [["K", "8b", 0.1163, 0.2066, 0], ["Hg", "4a", 0, 0, 0.3543], ["Hg", "8b", 0.2452, 0.4607, 0.1953], ["Sn", "8b", 0.1332, 0.215, 0.5071], ["S", "8b", 0.0308, 0.2302, 0.3483], ["S", "8b", 0.125, 0.0108, 0.6609], ["S", "8b", 0.1328, 0.4167, 0.665], ["S", "8b", 0.233, 0.2126, 0.3537]]}}, "values": {"volume_Å3_per_atom": 27.82, "density_g_per_cm3": 4.67, "formation_energy_eV_per_atom": -0.58, "band_gap_eV": 1.08, "least_direct_gap_eV": 1.66, "magnetic_order": "none"}, "measured": ["Measured at an unlisted temperature: a = 19.563 Å, b = 9.853 Å and c = 8.467 Å (Liao et al., Journal of the American Chemical Society, 2003; COD 4114010). The relaxed volume is 2.3% larger. In the measured cell, the relaxed fractional coordinates put every atom within 0.11 Å of its measured place."], "notes_on_the_results": {"notes": ["Relaxed K₂Hg₃Sn₂S₈: space group Aea2, 30 atoms in the primitive cell, 27.82 Å³ per atom, 4.67 g/cm³", "Neighbours: K has 8 S at 3.21 to 3.66 Å [KS₈ triangular dodecahedron]. Hg1 has 4 S (2 at 2.39 and 2 at 3.16 Å, the nearest two 178° apart) [HgS₄, with angles of 87, 92, 120 and 178°; 2 more S at 3.59 Å]. Hg2 has 4 S (2 at 2.47 to 2.48 and 2 at 2.84 to 2.90 Å, the nearest two 170° apart) [HgS₄, with angles of 89 to 170°]. Sn has 4 S at 2.38 to 2.46 Å [SnS₄ tetrahedron, angles 106 to 113°]. S1 and S2 have 1 Hg at 2.39 to 2.47 Å, 1 Sn at 2.45 to 2.46 Å (Hg–S–Sn 97 to 99°) and 2 K at 3.25 to 3.46 Å. S3 has 1 Sn at 2.44 Å, 2 Hg at 2.48 and 3.16 Å and 2 K at 3.23 and 3.55 Å. S4 has 1 Sn at 2.38 Å, 2 Hg at 2.84 and 2.90 Å and 2 K at 3.21 and 3.66 Å. The shortest Hg–Sn distance is 3.64 Å and K–Hg 3.84 Å.", "Formation energy: −0.580 eV per atom, from bcc K (space group Im-3m), β-Hg (space group I4/mmm; optB88-vdW puts this form 26 meV per atom lower than α-Hg), grey Sn (space group Fd-3m) and orthorhombic S₈ (space group Fddd).", "Magnetism: no moments survive from a start with parallel spins.", "Band gap (optB88-vdW): 1.08 eV, indirect, from the zone-boundary point k = (0, 1, 0) to Γ. The least direct gap is 1.66 eV, at Γ. Here k is in the reciprocal axes of the conventional cell."]}, "run_times": {"this_calculation": ["VASP, optB88-vdW single point, 2 runs (30 atoms): 4.3 min (9 k-points, spin-polarised, light settings) and 5.8 min (30 k-points) on 32 vCPUs.", "The learned potential PET-OMat, finite-difference Hessian to precondition DFT's relaxation (30 atoms): 13 s on 4 vCPUs (AMD EPYC).", "VASP, optB88-vdW relaxation (30 atoms, 9 k-points, 4 steps): 6.7 min on 32 vCPUs (AMD EPYC).", "VASP, optB88-vdW single point with band energies (30 atoms, 16 k-points, bands at 43 k-points): 18 min on 32 vCPUs (AMD EPYC).", "Together these used 19 vCPU-hours."]}}